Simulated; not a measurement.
{"series": "Knocking Al, kicked with any ligands of its own, off bare Al(110), along the normal, after a modification (2 in the cell, or 2.2 per nm²)", "what_changes": "the modifier, and with it the site", "about": "These values are gathered from the members' own records, and the series may have further members that aren't given here. A pair of members is compared in the methods that have both. The methods disagree on it if two put it in opposite orders, each by more than any stated margin, and it's otherwise too close to tell if one is within that margin. Signs are counted likewise. A percentage is null where the mean size is within the margin. Agreement between methods doesn't show that they're right.", "quantities": [{"quantity": "the least kick that takes it off, in eV", "methods_and_checks": ["Molecular dynamics in r²SCAN in VASP, on few k-points, with each threshold found to within 3%. Where surfaces are compared, each has one site, chosen for its few bonds to the host, and beside a foreign atom if any is. It needn't be the easiest site. A group's atoms all get the same velocity, and the threshold for a recoil of just one of them could be quite different. A sample was searched again in other functionals. Three thresholds in r²SCAN were checked against electron-beam damage. A threshold's largest part is the energy to free an atom, which was checked by 24 elements' cohesive energies, without zero-point or spin–orbit terms. In r²SCAN those are a mean of 0.36 eV (6%) off, and the differences between elements 0.51 eV (25%), of which 94% have the right sign. The three thresholds meet the marks that were set beforehand, but those differences miss theirs, of 20%, so a comparison between elemental solids is rough."], "members": [{"member": "added Br: AlBr from atom 59, with 7 bonds to Al", "r²SCAN": 2.72}, {"member": "added Cl: AlCl from atom 59, with 7 bonds to Al", "r²SCAN": 2.65}, {"member": "added F: AlF from atom 60, with 7 bonds to Al", "r²SCAN": 2.48}, {"member": "added O: Al from atom 55, with 8 bonds to Al and O", "note": "It probably has to squeeze past another atom.", "r²SCAN": 8.29}]}, {"quantity": "the frozen removal energy, in eV", "methods_and_checks": ["In VASP, on few k-points. The energy to take the kicked atoms far away with every atom frozen, theirs and the slab's, as single points on the r²SCAN structure. The slab and the free atoms are each neutral, and each the lowest that a few starting spins led to. The other methods start from r²SCAN's electronic states, and only rVV10 has long-range dispersion. Nothing relaxes, so it's more than a desorption energy. It can't be measured."], "members": [{"member": "added Br: AlBr from atom 59, with 7 bonds to Al", "r²SCAN": 2.44, "r²SCAN+rVV10": 2.7, "PBEsol": 2.52, "RPBE": 1.8}, {"member": "added Cl: AlCl from atom 59, with 7 bonds to Al", "r²SCAN": 2.39, "r²SCAN+rVV10": 2.63, "PBEsol": 2.47, "RPBE": 1.78}, {"member": "added F: AlF from atom 60, with 7 bonds to Al", "r²SCAN": 2.26, "r²SCAN+rVV10": 2.44, "PBEsol": 2.31, "RPBE": 1.68}, {"member": "added O: Al from atom 55, with 8 bonds to Al and O", "r²SCAN": 5.37, "r²SCAN+rVV10": 5.56, "PBEsol": 5.57, "RPBE": 4.51}], "agreement": {"margin": 0.1, "all methods": {"on_each_member's_sign": {"agree": 4, "disagree": 0}, "on_each_pair's_order": {"agree": 4, "disagree": 0, "too_close_to_tell": 2}}, "r²SCAN+rVV10 against r²SCAN": {"on_each_member's_sign": {"agree": 4, "disagree": 0}, "on_each_pair's_order": {"agree": 5, "disagree": 0, "too_close_to_tell": 1}, "mean_difference": 0.217, "mean_absolute_difference_as_percent_of_the_mean_size": 7.0, "mean_absolute_difference_in_changes_between_members_as_percent_of_their_mean_size": 3.1}, "PBEsol against r²SCAN": {"on_each_member's_sign": {"agree": 4, "disagree": 0}, "on_each_pair's_order": {"agree": 5, "disagree": 0, "too_close_to_tell": 1}, "mean_difference": 0.103, "mean_absolute_difference_as_percent_of_the_mean_size": 3.3, "mean_absolute_difference_in_changes_between_members_as_percent_of_their_mean_size": 4.8}, "RPBE against r²SCAN": {"on_each_member's_sign": {"agree": 4, "disagree": 0}, "on_each_pair's_order": {"agree": 4, "disagree": 0, "too_close_to_tell": 2}, "mean_difference": -0.673, "mean_absolute_difference_as_percent_of_the_mean_size": 21.6, "mean_absolute_difference_in_changes_between_members_as_percent_of_their_mean_size": 9.3}}}]}